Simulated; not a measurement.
{"formula": "Zr2Zn3", "space_group": "Cmcm", "property": "Bader charges", "method": {"name": "r²SCAN, with Bader's analysis of the density", "program": "our DFT code", "known_error": "In our tests on over 100 crystals, our DFT code's and VASP's mean charges of an element differed by 0.01 e in the median, and by about 0.3 e at most, in perchlorates, where our DFT code's match a calculation with all the electrons."}, "notes": ["Sites are numbered by element in the order of the structure's list, and are given only where an element's atoms differ by 0.05 e or more.", "A Bader charge is not an oxidation state: in a salt it's usually smaller, and in an alloy it also counts how the atoms share the space.", "Our own script averages the atoms' charges, and gives any maximum of the density on a bond between two like atoms of a non-metal or metalloid to those atoms.", "Electrons between the atoms, as in an electride, count as an atom's unless the density has a maximum there."], "caution": "The crystal's structure or ground state is in some doubt; see the notes after the results.", "structure": {"cell": {"a": 3.258, "b": 25.723, "c": 4.236}, "sites": [["Zr", "4c", 0, 0.073, 0.25], ["Zr", "4c", 0, 0.7861, 0.25], ["Zn", "4c", 0, 0.3808, 0.25], ["Zn", "4c", 0, 0.4764, 0.25], ["Zn", "4c", 0, 0.6718, 0.25]], "relaxed_in": "r²SCAN", "starting_structure": "a calculated one from the Alexandria database"}, "values": {"mean_charges_e": {"Zr": 1.22, "Zn": -0.81}, "charges_of_unlike_sites_e": {"Zr1": 1.38, "Zr2": 1.05, "Zn1": -0.74, "Zn2": -0.68, "Zn3": -1.01}, "mean_basin_volumes_Å3": {"Zr": 16.8, "Zn": 18.4}}, "ground_state": {"method": "r²SCAN", "program": "our DFT code", "energy_above_hull_meV_per_atom": 44, "magnetic_order": "antiferromagnetic", "kind_of_order_is_decided_in_this_method": false}, "notes_on_the_results": {"notes": ["The remaining notes are on the crystal's structure and ground state.", "Another structure of this formula, one from Alexandria in space group P4/mbm, lies 15 meV per atom below the crystal.", "The magnetic order is undecided, since the lowest states are too close to rank with confidence. DFT often gives a metal weak moments that the real one lacks, so this one's may not be real."]}, "run_times": {"this_property": ["Our DFT code, r²SCAN single point with Bader charges (20 atoms, 360 k-points, spin-polarised): 1.8 min on 16 vCPUs (Intel Xeon)."]}}